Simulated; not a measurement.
{"formula": "Sn2TeSe3", "space_group": "Pm", "property": "surface energy and band edges", "of": {"face": "(1 0 0)", "terminations": ["2 Se, with 2 Sn at 1.56 Å beneath it as cut", "Te, with Se at 0.23 Å beneath it as cut"]}, "method": {"name": "r²SCAN+rVV10 on a slab", "program": "dft"}, "notes": ["The cut breaks no bond between nearest neighbours.", "The slab's two sides differ, so its energy and stress are their means, and any pair of numbers is in the order of the terminations.", "The slab is bare and stoichiometric. A learned potential (PET-OMat) chose its cut.", "The values leave out spin–orbit coupling."], "caution": "Some of these results are doubtful; see the notes after them.", "values": {"mean_surface_energy_J_per_m2": null, "ionisation_energy_eV": null, "electron_affinity_eV": null}, "structure": {"cell": {"a": 6.366, "b": 3.909, "c": 6.744, "beta": 90.17}, "sites": [["Sn", "1a", 0, 0, 0], ["Sn", "1b", 0.0086, 0.5, 0.5063], ["Te", "1a", 0.7233, 0, 0.3393], ["Se", "1a", 0.2522, 0, 0.6741], ["Se", "1b", 0.2475, 0.5, 0.1677], ["Se", "1b", 0.7596, 0.5, 0.832]], "relaxed_in": "r²SCAN+rVV10", "starting_structure": "a calculated one from the Open Quantum Materials Database", "slab": {"atoms": 18, "thickness_A": 19.1, "surface_cell": {"a": 3.91, "b": 6.74, "gamma": 90.0}}}, "ground_state": {"method": "r²SCAN+rVV10", "program": "dft", "energy_above_hull_meV_per_atom": 31, "magnetic_order": "none"}, "notes_on_the_results": {"notes": ["As cut, the slab seems to have an electric field inside, from a polar cut or from charge that passes between its sides, and it wasn't relaxed. Another termination of this face needn't have one. Such a field tilts a slab's levels, and makes its energy depend on its thickness. So its figures are unreliable, and none is given as a value.", "The remaining notes are on the crystal's structure and ground state.", "In r²SCAN+rVV10, a gap as narrow as this crystal's is often half the real one, or less."], "on_the_method": {"known_error": "None applies, since it gives no value."}}, "run_times": {"this_property": ["The learned potential PET-OMat, first guess at the structure, which DFT may not use (6 atoms): 13 s on 4 vCPUs (AMD EPYC).", "The learned potential PET-OMat, screening and relaxations of candidate slabs, 2 runs (at most 128 atoms): 1.9 min (1 face) and 2.2 min (13 faces) on 16 vCPUs.", "r²SCAN+rVV10 single point, 12 runs: from 16 s (6 atoms, 1,288 k-points) to 3.1 min (42 atoms, 56 k-points, cell with vacuum) on 16 vCPUs, summing to 15 min.", "r²SCAN+rVV10 single point, 2 runs (6 atoms): 30 s (240 k-points) and 33 s (192 k-points) on 4 vCPUs (Intel Xeon).", "r²SCAN+rVV10 relaxation in a fixed cell, 6 runs (cell with vacuum): from 41 s (30 atoms, 12 k-points, 7 steps) to 6.6 min (42 atoms, 30 k-points, 17 steps) on 16 vCPUs, summing to 14 min.", "r²SCAN+rVV10 single point with band energies, 2 runs (42 atoms, 56 k-points, bands at 21 k-points, cell with vacuum): 1.9 to 2.1 min each on 16 vCPUs (AMD EPYC).", "r²SCAN+rVV10 single point with band energies, 2 runs (6 atoms, bands at 1 k-point): 15 s (105 k-points) and 19 s (128 k-points) on 4 vCPUs (Intel Xeon).", "HSE06 single point with band energies (6 atoms, 105 k-points, bands at 5 k-points): 21 s on 16 vCPUs (AMD EPYC).", "HSE06 single point with band energies, 2 runs (6 atoms, 105 k-points): 41 s (bands at 13 k-points) and 44 s (bands at 14 k-points) on 16 vCPUs (AMD EPYC).", "HSE06 single point, 2 runs (30 atoms, 12 k-points, cell with vacuum): 2.9 to 4.0 min each on 16 vCPUs (AMD EPYC).", "Together these used 12 vCPU-hours.", "These runs were for 3 cuts of its faces together."]}}